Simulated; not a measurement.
{"formula": "B0.967Ga0.033P", "space_group": "P6_3mc", "property": "random alloy", "of": {"alloy": "B1-xGaxP", "x": 0.033}, "method": {"name": "r²SCAN on a special quasirandom cell of 120 atoms, at 0 K and without the entropy of mixing; the gap is HSE06's without spin–orbit coupling, self-consistent on one k-point, plus what a dense mesh adds in the end members, and with degenerate band edges averaged", "program": "The DFT code, and icet 4.0 for the arrangement", "known_error": "In our tests on 14 alloys of tetrahedral semiconductors, the gap (with spin–orbit coupling, where that was calculated) was on average 0.2 eV narrower than the measured one (mostly at low temperature)."}, "notes": ["In our tests two codes' mixing energies differed by up to 1.3 meV per atom, which here would be 0.08 eV in the interaction parameter.", "The cell holds only 2 Ga atoms, so it is a rough stand-in for a random alloy, above all for the bowing.", "The distances are means over each shared site's 4 nearest atoms."], "structure": {"cell": {"a": 3.213, "c": 5.333}, "sites": [[{"B": 0.967, "Ga": 0.033}, "2b", "1/3", "2/3", 0], ["P", "2b", "1/3", "2/3", 0.3741]], "relaxed_in": "r²SCAN", "starting_structure": "one between the relaxed BP and GaP, both begun in the structure of BP, which is a calculated one from the Materials Project"}, "values": {"band_gap_eV": 1.71, "band_gap_with_spin_orbit_eV": 1.71, "gap_type": "indirect", "valence_top_at": "Γ", "conduction_bottom_at": "K", "least_direct_gap_at_the_points_calculated_eV": 4.19, "gaps_to_the_conduction_edge_at_other_points_eV": {"M": 1.87}, "bowing_at_this_x_eV": 0.9, "end_members_gaps_in_this_structure_eV": {"BP": 1.7, "GaP": 2.17}, "mixing_energy_meV_per_atom": 30.8, "interaction_parameter_eV_per_shared_site": 1.911, "formation_energy_eV_per_atom": -0.441, "density_g_per_cm3": 3.05, "volume_Å3_per_atom": 11.92, "volume_above_vegards_law_percent": 0.0, "mean_nearest_neighbour_distances_Å": {"B–P": 1.97, "Ga–P": 2.21}}, "ground_state": {"method": "r²SCAN", "program": "dft", "energy_above_hull_meV_per_atom": 44}, "notes_on_the_results": {"notes": ["The bowing is of the gap from Γ to K, which is 1.70 eV in BP and 2.86 in GaP.", "Among measured and predicted phases the hull is of BP (F-43m) and GaP (F-43m), and lies 13 meV per atom below the end members in this structure, from which the mixing energy is taken.", "The structure is the supercell's average, in BP's symmetry, and the atoms lie up to 0.24 Å from its sites. A learned potential took the relaxation's first steps, and DFT finished it.", "The formation energy is relative to α-rhombohedral B, α-Ga and black P (measured enthalpies usually start from red P or else from white P, which lies higher)."]}, "run_times": {"this_property": ["r²SCAN single point, 2 runs (4 atoms): 3 s (245 k-points, spin-polarised) and 4 s (1,008 k-points) on 4 vCPUs.", "r²SCAN relaxation (4 atoms, 245 k-points, 5 steps): 4 s on 4 vCPUs (Intel Xeon 6975P-C).", "r²SCAN single point with band energies, 2 runs (4 atoms, 245 k-points): 4 s (bands at 12 k-points) and 7 s (bands at 126 k-points) on 4 vCPUs (Intel Xeon).", "The learned potential PET-MAD, first guess at the structure, which DFT may not use (4 atoms): 11 s on 4 vCPUs (AMD EPYC).", "r²SCAN single point, 4 runs (4 atoms): from 3 s to 11 s (both of those: 240 k-points) on 4 vCPUs, summing to 24 s.", "r²SCAN relaxation (4 atoms, 144 k-points, 4 steps): 7 s on 4 vCPUs (Intel Xeon).", "r²SCAN relaxation (120 atoms, 2×2×2 k-mesh, 4 steps): 92 s on 16 vCPUs (Intel Xeon).", "r²SCAN single point with band energies, 5 runs (4 atoms): from 4 s (30 k-points, bands at 4 k-points) to 6 s (144 k-points, bands at 18 k-points) on 4 vCPUs (Intel Xeon), summing to 26 s.", "r²SCAN single point with band energies (120 atoms, 1 k-point, bands at 4 k-points): 16 s on 16 vCPUs (Intel Xeon).", "The learned potential PET-MAD, relaxations of the shaken end members, with the choice of their supercell (120 atoms): 63 s on 4 vCPUs (AMD EPYC).", "HSE06 single point with band energies, 4 runs (4 atoms, bands at 4 k-points): from 6 s (30 k-points) to 22 s (144 k-points) on 16 vCPUs (Intel Xeon), summing to 48 s.", "icet and the learned potential PET-MAD, search for a special quasirandom structure, and its relaxation to start DFT from (120 atoms): 24 s on 4 vCPUs (AMD EPYC).", "r²SCAN+SOC single point with band energies, 2 runs (4 atoms, 30 k-points, bands at 4 k-points): 6 to 11 s each on 4 vCPUs (Intel Xeon).", "HSE06 single point with unfolded bands (120 atoms, 1 k-point, bands at 3 k-points): 6.3 min on 16 vCPUs (Intel Xeon).", "Together these used 2.6 vCPU-hours.", "Its runs, timed or not, include those on its pure end members."]}}